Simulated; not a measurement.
{"formula": "Sc8As4PS3", "space_group": "R-3m", "property": "plasma frequency and Fermi velocity", "method": {"name": "r²SCAN", "program": "The DFT code and BoltzTraP2 26.3.1", "known_error": "In our tests on 28 metals, its plasma frequencies missed the measured ones by 13% in the median and were mostly too high, most of all in the magnets Fe and FeSn, at 1.7 and 2.6 times the measured."}, "notes": ["BoltzTraP2 interpolated the bands from 1313 irreducible k-points. The sums over the Fermi surface are at 300 K, without spin–orbit coupling. The plasma frequency is Drude's, unscreened. All electrons are taken to have one mean free path λ, which isn't calculated. Correlations that make electrons heavier are left out."], "structure": {"cell": {"a": 7.581, "c": 18.561}, "sites": [["Sc", "6c", 0, 0, 0.25], ["Sc", "18h", 0.1648, 0.8352, 0.5821], ["As", "3a", 0, 0, 0], ["As", "9e", 0.5, 0, 0], ["P", "3b", 0, 0, 0.5], ["S", "9d", 0.5, 0, 0.5]], "relaxed_in": "r²SCAN", "starting_structure": "a calculated one from the Alexandria database"}, "values": {"plasma_frequency_eV": 4.46, "rms_fermi_velocity_1e5_m_per_s": 6.97, "resistivity_times_mean_free_path_1e-16_ohm_m2": 17.5, "lowest_plasma_frequency_eV": 4.44, "highest_plasma_frequency_eV": 4.48, "resistivity_times_mean_free_path_along_best_axis_1e-16_ohm_m2": 17.5, "resistivity_times_mean_free_path_along_worst_axis_1e-16_ohm_m2": 17.5}, "ground_state": {"method": "r²SCAN", "program": "dft", "energy_above_hull_meV_per_atom": 7, "magnetic_order": "none"}, "notes_on_the_results": {"notes": ["The plasma frequency is 4.44 eV in the ab plane and 4.48 along c, with a root mean square of 4.46. On their own k-mesh, these sums have 0.30 states per eV and atom at the Fermi level."]}, "run_times": {"this_property": ["r²SCAN single point with band energies, 9 runs (16 atoms, 196 k-points): from 11 s (bands at 32 k-points) to 87 s (bands at 1,313 k-points) on 16 vCPUs (AMD EPYC), summing to 5.6 min.", "BoltzTraP2, band interpolation and Boltzmann transport, 5 runs (16 atoms, 6 bands): from 4 s (85 irreducible k-points) to 19 s (1,313 irreducible k-points) on 4 vCPUs (AMD EPYC), summing to 41 s.", "Together these used 93 vCPU-minutes."]}}